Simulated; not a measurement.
{"formula": "Sr3GeN", "space_group": "Pm-3m", "property": "optical response and colour of a metal", "method": {"name": "r²SCAN+rVV10", "program": "dft", "known_error": "In our tests on 21 metals, its reflectance near 633 nm missed the measured one by 4 percentage points in the median, but by 19 to 28 in copper, TiN and AuAl₂, and in an earlier test by 38 in VN."}, "notes": ["The spectrum is that of independent particles, without local fields or spin–orbit coupling. The free electrons' damping isn't calculated, but taken as 0.1 eV. The transitions between bands are smeared by 0.1 eV, and their lifetimes, which would smooth peaks and dips, are left out.", "A reflectance is a flat surface's at normal incidence, and the colour is that of its mirror reflection in daylight. They and ε are means over polarisations. The film is free-standing and has that mean ε, and the sunlight is AM1.5G. The sphere is far smaller than the wavelength, and a value for a range is a mean over photon energy. The dip is the lowest clear local minimum from 390 to 750 nm, and its place is only rough.", "These are the figures of the magnetic order that is given, and can change much with that order. The plasma energy and colour can be far off if the moments are false.", "The lowest plasmon is taken as the first energy at which ε₁ rises through zero with an ε₂ under 2, or under 5 if that zero is sharp. The strongest peak of energy loss can lie far higher."], "caution": "The crystal's structure or ground state is in some doubt; see the notes after the results.", "structure": {"cell": {"a": 5.128}, "sites": [["Sr", "3c", 0, 0.5, 0.5], ["Ge", "1a", 0, 0, 0], ["N", "1b", 0.5, 0.5, 0.5]], "relaxed_in": "r²SCAN+rVV10", "starting_structure": "a calculated one from the Alexandria database"}, "values": {"unscreened_plasma_energy_of_free_electrons_eV": 2.34, "lowest_plasmon_eV": 6.69, "interband_onset_eV": null, "reflectance_percent": {"450 nm": 27, "550 nm": 20, "633 nm": 14, "650 nm": 12}, "permittivity_at_633_nm": {"ε1": 4.3, "ε2": 1.4}, "dip_in_reflectance": {"wavelength_nm": 680, "reflectance_percent": 10}, "interband_ε2": {"0.5 eV": 18, "0.75 eV": 15, "1 eV": 7.2, "1.25 eV": 3.8, "1.5 eV": 3.5, "2 eV": 1.4, "3 eV": 5.7, "5 eV": 4.8}, "colour_CIELAB": {"L*": 51, "a*": -3, "b*": -13, "C*": 13}, "sunlight_absorbed_by_an_opaque_piece_percent": 71, "daylight_through_a_10_nm_film_percent": 75, "absorption_of_a_small_sphere_in_water_um2_per_um3": {"400 to 700 nm": 7.2, "700 to 1350 nm": 17}, "mean_interband_ε2_from_800_to_2500_nm": 8.9}, "ground_state": {"method": "r²SCAN+rVV10", "program": "dft", "energy_above_hull_meV_per_atom": 48, "magnetic_order": "ferromagnetic"}, "notes_on_the_results": {"notes": ["The mean ε₁ first rises through zero at 1.29 eV, but with an ε₂ of 3.8 that is too damped to count as a plasmon. With such a loss a zero counts only if its width is under a fifth of its energy, and this one's width is 0.62 eV. The lowest zero that is sharp, or has little loss, is the plasmon at 6.69 eV.", "Up to 8 eV, the mean ε₂ of the transitions between bands has local peaks of 13 at 3.9 eV, 3.7 at 6.0 eV and 2.8 at 7.0 eV. It is already over 1 at 0.3 eV, the lowest energy that is looked at, so no onset is given. A clear window, in which it stays under 1 just above the plasmon, is looked for only where the plasmon lies under 5 eV.", "Between 0.5 and 5 eV, a small sphere of it in water absorbs with its most prominent peak at 1.16 eV, where its cross-section for each volume is 24 μm² per μm³ and ε is −2.0 + 4.6i. By 5 eV that cross-section has risen further, to 107. The sphere's plasmon needs ε₁ near −3.5 and a small ε₂.", "The remaining notes are on the crystal's structure and ground state.", "DFT often gives a metal weak moments that the real one lacks, so this one's may not be real."]}, "run_times": {"this_property": ["r²SCAN+rVV10 single point with independent-particle optics (5 atoms, 864 k-points, 78 bands, k·p interpolation between the k-points, spin-polarised): 60 s on 4 vCPUs (AMD EPYC)."]}}